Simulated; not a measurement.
{"formula": "SiO2", "space_group": "P6_3/mmc", "property": "effective masses", "method": {"name": "r²SCAN without spin–orbit coupling or phonons, as the bare bands' conductivity masses, averaged over each edge's carriers at 300 K", "program": "The DFT code and BoltzTraP2 26.3.1", "known_error": "In our tests against HSE06 with spin–orbit coupling, r²SCAN's mean masses were 8% off for the electrons of 12 semiconductors and 13% off for the holes of nine, which were mostly too light."}, "notes": ["A carrier's mass is the harmonic mean over directions.", "The distance to the next band is the least at one k-point, among the states within 0.1 eV of the edge.", "The remaining notes are on the crystal's structure and ground state.", "The gap in r²SCAN is typically 20 to 30% too narrow, by our tests."], "caution": "The crystal's structure or ground state is in some doubt; see the notes after the results.", "structure": {"cell": {"a": 5.235, "c": 8.539}, "sites": [["Si", "4f", "1/3", "2/3", 0.0624], ["O", "2c", "1/3", "2/3", 0.25], ["O", "6g", 0.5, 0, 0]], "relaxed_in": "r²SCAN", "starting_structure": "a calculated one from the Materials Project"}, "values": {"electron_mass_mₑ": 0.61, "electron_masses_by_direction_mₑ": {"in the ab plane": 0.61, "along c": 0.62}, "electron_density_of_states_mass_mₑ": 0.61, "effective_density_of_conduction_states_at_300_K_per_cm3": 1.2e+19, "conduction_bottom_at": "Γ", "distance_to_the_next_conduction_band_eV": 1.79, "hole_mass_mₑ": 2.1, "hole_masses_by_direction_mₑ": {"in the ab plane": 2.1, "along c": 2.0}, "hole_density_of_states_mass_mₑ": 9.7, "effective_density_of_valence_states_at_300_K_per_cm3": 7.5e+20, "valence_top_at": "Γ", "distance_to_the_next_valence_band_eV": 0.0}, "measured": ["Measured on SiO2 (amorphous): electron mass 0.5 m_e (film, tunnelling effective mass, thermally grown thin oxide, Fowler-Nordheim tunnelling)."], "ground_state": {"method": "r²SCAN", "program": "dft", "energy_above_hull_meV_per_atom": 24, "magnetic_order": "none"}, "notes_on_the_results": {"notes": ["The remaining notes are on the crystal's structure and ground state.", "The crystal lies 24 meV per atom above another structure of this formula, a measured one (COD 9005017) in space group P3_221."]}, "run_times": {"this_property": ["r²SCAN single point with band energies, 2 runs (12 atoms, 75 k-points): 3 s (bands at 1 k-point) and 4 s (bands at 30 k-points) on 4 vCPUs (AMD EPYC).", "r²SCAN single point with band energies, 4 runs (12 atoms, 75 k-points): from 4 s (bands at 172 k-points) to 10 s (bands at 320 k-points) on 16 vCPUs, summing to 23 s.", "BoltzTraP2, band interpolation and Boltzmann transport (12 atoms, 7 bands, 362 irreducible k-points): 5 s on 4 vCPUs (AMD EPYC).", "Together these used 6.9 vCPU-minutes."]}}